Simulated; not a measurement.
{"formula": "LiSbF4", "space_group": "P2_13", "property": "Seebeck coefficient against doping and temperature", "of": {"carriers": "electrons"}, "method": {"name": "Boltzmann equation at a constant relaxation time, on HSE06's bands with spin–orbit coupling, as our own script fitted them to its levels and r²SCAN's", "program": "The DFT code and BoltzTraP2 26.3.1", "known_error": "In our only tests with gaps over 1 eV in r²SCAN, on three oxides and TiCoSb, whose gaps reach 2.2 eV, it fell short of all 14 measured coefficients, typically by a third."}, "notes": ["BoltzTraP2 interpolated the bands from 51 k-points that symmetry leaves distinct, and misses further points near the edges by about 2 meV.", "Each mass is that of one parabolic band with as many electrons and the same conductivity or Seebeck coefficient.", "While one sign of carrier conducts, the coefficient depends on how the relaxation time changes with energy, and not on its length. The second set of values has scattering in proportion to the density of states, which in doped crystals missed measurements by more, nearly always falling short, and sometimes had the wrong sign.", "Doping only moves the Fermi level in the static crystal's bands, which is crude at 10²¹ per cm³. Phonon drag and polarons are left out, and whether the crystal can be so doped or so heated isn't calculated.", "The remaining notes are on the crystal's structure and ground state.", "The gap of a halide in r²SCAN is typically 25 to 35% too narrow, by our tests."], "caution": "Some of these results are doubtful; see the notes after them.", "values": {"net_doping_per_cm3": [1e+18, 1e+19, 1e+20, 1e+21], "seebeck_coefficient_microvolt_per_K": {"300 K": [-765, -567, -368, -169], "600 K": [-802, -604, -405, -204], "900 K": [-816, -618, -419, -216]}, "seebeck_coefficient_with_scattering_by_density_of_states_microvolt_per_K": {"300 K": [-757, -559, -361, -168], "600 K": [-812, -614, -415, -217], "900 K": [-841, -642, -444, -245]}, "conductivity_over_relaxation_time_1e18_per_ohm_m_s": {"300 K": [0.0064, 0.063, 0.63, 6.0], "600 K": [0.005, 0.05, 0.49, 4.7], "900 K": [0.004, 0.04, 0.4, 3.8]}, "fermi_level_above_the_conduction_band_bottom_eV": {"300 K": [-0.18, -0.12, -0.06, 0.01], "600 K": [-0.4, -0.28, -0.16, -0.03], "900 K": [-0.63, -0.45, -0.27, -0.08]}, "conductivity_mass_in_electron_masses": {"300 K": [4.4, 4.4, 4.5, 4.7], "600 K": [5.7, 5.7, 5.7, 6.0], "900 K": [7.0, 7.0, 7.0, 7.4]}, "seebeck_mass_in_electron_masses": {"300 K": [8.2, 8.2, 8.1, 7.3], "600 K": [5.5, 5.5, 5.4, 5.0], "900 K": [4.1, 4.0, 4.0, 3.7]}, "highest_power_factor_over_relaxation_time_1e10_W_per_m_K2_s": {"300 K": 17, "600 K": 19, "900 K": 18}, "doping_at_that_power_factor_per_cm3": {"300 K": 8e+20, "600 K": 1e+21, "900 K": 1e+21}, "seebeck_coefficient_at_that_power_factor_microvolt_per_K": {"300 K": -186, "600 K": -204, "900 K": -216}, "gap_of_these_bands_eV": 6.6}, "structure": {"cell": {"a": 6.845}, "sites": [["Li", "4a", 0.0837, 0.0837, 0.0837], ["Sb", "4a", 0.3999, 0.3999, 0.3999], ["F", "4a", 0.928, 0.928, 0.928], ["F", "12b", 0.039, 0.6252, 0.1806]], "relaxed_in": "r²SCAN", "starting_structure": "a calculated one from the Materials Project"}, "ground_state": {"method": "r²SCAN", "program": "dft", "energy_above_hull_meV_per_atom": 0, "magnetic_order": "none"}, "notes_on_the_results": {"notes": ["The bands are r²SCAN's, corrected by a fit to HSE06's own levels at 34 k-points. Near the edges the fit misses a point that is left out of it by about 1 meV, on average.", "The bands have a gap of 6.60 eV, against a gap of 5.72 eV in r²SCAN with spin–orbit coupling.", "Within 0.3 eV of their bottom, the conduction bands have minima at M (3 valleys, shared by 2 bands) and at R (one valley, shared by 3 bands of one spin, 0.28 eV higher). Valleys with a barrier of under 15 meV between them count as one. Where the coupling parts the spins, a valley that is named for a point may lie beside it.", "The highest power factor is sought among the dopings of 10¹⁷ to 10²¹ per cm³ that give the coefficient the carriers' own sign, and leave the Fermi level within 0.5 eV of the gap. At 600 and 900 K it is still rising at one of those limits.", "The remaining notes are on the crystal's structure and ground state.", "Learned potentials relaxed some other structures of this formula and put them higher, and DFT didn't calculate them, so one may still be lower."]}, "run_times": {"this_property": ["r²SCAN+SOC single point with band energies, 5 runs (24 atoms, 32 k-points): from 11 s (bands at 5 k-points) to 63 s (bands at 69 k-points) on 16 vCPUs, summing to 2.3 min.", "Gaussian-process model of a hybrid's correction to the bands, 3 runs: 1 to 2 s each on 4 vCPUs (AMD EPYC), summing to 5 s.", "HSE06+SOC single point with band energies, 5 runs (24 atoms, 3×3×3 k-mesh, bands at 6 k-points, light settings): 76 s to 4.3 min each on 32 vCPUs, summing to 14 min.", "BoltzTraP2, band interpolation and Boltzmann transport (24 atoms, 18 bands, 51 irreducible k-points): 5 s on 4 vCPUs (AMD EPYC).", "BoltzTraP2, band interpolation and search for valleys (24 atoms, 18 bands, 51 irreducible k-points): 2 s on 4 vCPUs (AMD EPYC).", "Together these used 7.8 vCPU-hours."]}}